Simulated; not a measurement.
{"formula": "FeInAlF6", "space_group": "C2", "property": "band gap and magnetic moments under pressure", "method": {"name": "r²SCAN+U (U = 2.5 eV on Fe), from cells of slightly less and more volume with the shape and atoms relaxed, at 0 K", "program": "dft", "known_error": "In our tests of r²SCAN on nine mostly stiff crystals without moments, the gap's dE/d ln V was on average 1.0 eV from the measured one and its dE/dP 7 meV per GPa, though a soft crystal's error per GPa can be many times that, and those tests say nothing of a magnet's slopes."}, "notes": ["The remaining notes are on the crystal's structure and ground state.", "The crystal's structure is within 0.1 Å of space group P312.", "In our tests on five chlorides and bromides, the gap in r²SCAN with a U was up to 1.5 eV too narrow. We have tested no fluoride, whose gap may be several eV too narrow.", "r²SCAN+U can choose the wrong magnetic order, or give one to a crystal that really has none.", "With a U, an order of the d orbitals can distort a crystal far more than it really does."], "caution": "Some of these results are doubtful; see the notes after them.", "structure": {"cell": {"a": 5.262, "b": 9.136, "c": 5.896, "beta": 90.12}, "sites": [["Fe", "2a", 0, 0, 0], ["In", "2b", 0, 0.6645, 0.5], ["Al", "2a", 0, 0.3332, 0], ["F", "4c", 0.1213, 0.1843, 0.8263], ["F", "4c", 0.1562, 0.4676, 0.8233], ["F", "4c", 0.212, 0.8442, 0.8296]], "relaxed_in": "r²SCAN+U (U = 2.5 eV on Fe)", "starting_structure": "a calculated one from the Alexandria database"}, "values": {"gap_slope_with_pressure_meV_per_GPa": null, "gap_slope_with_log_volume_eV": null, "least_direct_gap_slope_with_log_volume_eV": null, "log_moment_slope_with_log_volume": 0.0, "hydrostatic_bulk_modulus_GPa": 38.0}, "ground_state": {"method": "r²SCAN+U", "program": "dft", "energy_above_hull_meV_per_atom": 55, "band_gap_eV": 3.27, "magnetic_order": "ferromagnetic", "kind_of_order_is_decided_in_this_method": false}, "notes_on_the_results": {"notes": ["With 2% less and more volume (steps of 0.02 in ln V), and the shape and atoms relaxed, in the same magnetic order, the pressure changes by +0.80 and −0.72 GPa, which is a bulk modulus of 38.0 GPa. Each 1% of volume changes a by 0.17%, b by 0.13% and c by 0.70%, and the angles too.", "The r²SCAN+U gap changes by +41 meV when squeezed and by −53 meV when stretched. Those make no single slope. The squeezed side alone gives a dE/d ln V of −2.03 eV and the stretched side −2.66, and neither counts as a result.", "The least direct gap changes by +42 meV when squeezed and by −54 meV when stretched. Those make no single slope. The squeezed side alone gives a dE/d ln V of −2.11 eV and the stretched side −2.72, and neither counts as a result.", "The integral of the spin density's size, which is 0.45 μB per atom, changes by −0.01% when squeezed and by +0.01% when stretched, so d ln m/d ln V is 0.00. The net moment doesn't change.", "The remaining notes are on the crystal's structure and ground state.", "The crystal's relaxation began in space group P312 with 9 atoms in the primitive cell, and didn't keep that symmetry.", "The magnetic order is undecided, since the lowest states are too close to rank with confidence.", "The gap depends on the order: in r²SCAN+U and on the same k-points, another state, with opposed spins and no net moment, has a gap that is 0.06 eV wider."]}, "run_times": {"this_property": ["r²SCAN+U relaxation in a fixed cell, 7 runs (9 atoms, 300 k-points, spin-polarised): from 21 s (1 step) to 63 s (5 steps) on 16 vCPUs (AMD EPYC), summing to 4.8 min.", "r²SCAN+U single point with band energies, 3 runs (9 atoms, 300 k-points, bands at 64 k-points, spin-polarised): 18 to 21 s each on 16 vCPUs (AMD EPYC), summing to 58 s.", "Together these used 92 vCPU-minutes."]}}